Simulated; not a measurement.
{"series": "Films of YOs2 (space group P6_3/mmc) with diffuse faces", "what_changes": "the face and the current's direction", "about": "These values are gathered from the members' own records, and the series may have further members that aren't given here. A pair of members is compared in the methods that have both. The methods disagree on it if two put it in opposite orders, each by more than any stated margin, and it's otherwise too close to tell if one is within that margin. Signs are counted likewise. A percentage is null where the mean size is within the margin. Agreement between methods doesn't show that they're right.", "quantities": [{"quantity": "the resistivity at 10 nm and 295 K, in µΩ cm", "methods_and_checks": ["Plane-wave PAW DFT, on perfect crystals, each at its functional's own 0 K lattice. Each film or square line is a flawless single crystal at 295 K, with the bulk's bands, and with walls that are assumed to scatter every electron diffusely. Grain boundaries, liners, surface states and confinement are left out, so the narrowest widths only show that model's limit. It's solved in the relaxation-time approximation, in which each state takes the transport time of the nearest patch of the Fermi surface in the bulk's full Boltzmann solution for scattering by phonons. A mean is over 192 evenly spread orientations, as for long grains in series. This model passed its lab check on elemental metals' films. With diffuse faces the main method differed from 16 measured rises in resistivity of thin single-crystal films, of 6 elemental metals and nearly all from one laboratory, by 39% on average (12 too low), where our limit for passing is 50%, and gave about half of the one magnet's. It differed from 12 less certain values by a factor of 1.5 on average. An earlier study of this model missed a stricter limit on more films. Lines are unchecked. No compound has a firm check. The indices count a conventional cell whose a, b and c are 5.28, 5.28 and 8.90 Å. In r²SCAN, PBEsol, RPBE and r²SCAN with spin–orbit coupling the program warned that its phonons hadn't converged with their meshes. Its lattice has imaginary harmonic phonons at 295 K in r²SCAN, of up to 2.7i meV. Whether the real crystal keeps this structure wasn't calculated. By 295 K its mean free path is as short as 1 nm, or a few atomic spacings, where the Boltzmann equation is unreliable."], "members": [{"member": "(0001), with the current along [11-20]", "PBEsol": 91.2, "RPBE": 120.0, "r²SCAN with spin–orbit coupling": 162.0}, {"member": "(0001), with the current at right angles to [11-20]", "PBEsol": 91.2, "RPBE": 120.0, "r²SCAN with spin–orbit coupling": 162.0}, {"member": "(10-10), with the current along [-12-10]", "PBEsol": 92.5, "RPBE": 121.0, "r²SCAN with spin–orbit coupling": 164.0}, {"member": "(10-10), with the current at right angles to [-12-10]", "PBEsol": 49.7, "RPBE": 62.8, "r²SCAN with spin–orbit coupling": 90.2}, {"member": "(11-20), with the current along [0001]", "PBEsol": 49.7, "RPBE": 62.8, "r²SCAN with spin–orbit coupling": 90.2}, {"member": "(11-20), with the current at right angles to [0001]", "PBEsol": 92.7, "RPBE": 121.0, "r²SCAN with spin–orbit coupling": 165.0}, {"member": "(10-11), with the current along [-12-10]", "PBEsol": 92.5, "RPBE": 121.0, "r²SCAN with spin–orbit coupling": 164.0}, {"member": "(10-11), with the current at right angles to [-12-10]", "PBEsol": 60.2, "RPBE": 76.6, "r²SCAN with spin–orbit coupling": 108.0}], "agreement": {"margin": 0.8, "all methods": {"on_each_member's_sign": {"agree": 8, "disagree": 0}, "on_each_pair's_order": {"agree": 23, "disagree": 0, "too_close_to_tell": 5}}, "RPBE against PBEsol": {"on_each_member's_sign": {"agree": 8, "disagree": 0}, "on_each_pair's_order": {"agree": 23, "disagree": 0, "too_close_to_tell": 5}, "mean_difference": 23.2, "mean_absolute_difference_as_percent_of_the_mean_size": 29.9, "mean_absolute_difference_in_changes_between_members_as_percent_of_their_mean_size": 36.8}, "r²SCAN with spin–orbit coupling against PBEsol": {"on_each_member's_sign": {"agree": 8, "disagree": 0}, "on_each_pair's_order": {"agree": 23, "disagree": 0, "too_close_to_tell": 5}, "mean_difference": 60.7, "mean_absolute_difference_as_percent_of_the_mean_size": 78.4, "mean_absolute_difference_in_changes_between_members_as_percent_of_their_mean_size": 73.3}}}]}